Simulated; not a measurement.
{"material": "Cr₃Ir on Si(111)", "family": "metallic compounds on silicon and germanium", "design": {"semiconductor": "Si", "face": "(111)", "contact": "Cr3Ir"}, "method": "Our DFT code. The contact is strained by up to 7% to fit the semiconductor's face, in up to eight orientations. For each, the learned potential PET-MAD searches where the two crystals end and how their outer atoms lie. Cells are ranked by its interface energy plus its energy for straining 1 nm of the contact. The lowest four, of those within 0.4 J/m² of the lowest, are relaxed in r²SCAN with PAW at 480 eV. Each alternates semiconductor and contact, with no vacuum and two interfaces, which are searched separately. Unless the face is polar, its barrier is the mean of the two. The electrostatic potential in the semiconductor's middle places the bulk's HSE06 band edges against r²SCAN's Fermi level, and the result is the mean over the cells. A cell's k-mesh is shifted to leave out the zone's centre and its other high-symmetry points, so that r²SCAN's narrow gap holds the Fermi level back less. VASP supplied the edges' small steps from the k-mesh to the true extrema, and the valence edge's rise by spin–orbit coupling.", "check_against_measurements": {"summary": "This method failed its comparison with measurements on such contacts. Against published barriers of 12 compound contacts on Si and Ge, half of them sputtered nitrides and most with one reading, it was 0.30 eV off (root mean square). The difference between two contacts was 0.36 eV off, which is worse than the 0.26 eV of predicting none, and had the right sign in only 7 of 18 pairs that differ by 0.2 eV or more. Three of the nitrides, including the worst miss, had an amorphous layer at the interface, which the calculation lacks, but it fails without them too. SiGe and interface energies are unchecked. So these values are this method's, and aren't known to be a real contact's.", "properties": {}}, "no_result": "1 of its 1 cells gave no result, as their electrons didn't reach self-consistency, their distances or energies were impossible, or their runs were lost.", "run_times": ["structure search with the learned potential PET-MAD, 2 runs (93 to 148 atoms): 580 to 1,078 s each on 16 vCPUs (AMD EPYC).", "r²SCAN relaxation in our DFT code (93 atoms): 6,315 s on 16 vCPUs (Intel Xeon).", "a step, with no result: 27,058 s on 16 vCPUs (Intel Xeon)."]}